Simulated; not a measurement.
{"formula": "Sr2Al6O11", "space_group": "Pnnm", "property": "Raman spectrum", "method": {"name": "harmonic modes at Γ, from force constants, Born charges and Raman tensors by perturbation theory in r²SCAN, with Placzek's formula for a powder's areas at 532 nm and 300 K, off resonance", "program": "The DFT code, with our own scripts for the modes, their symmetries and their areas", "known_error": "In our tests on 40 insulators, half of 110 measured Raman lines were met within 1.4%, and nine in ten within 7%; the line of largest area was the one that is measured strongest in 8 of 10 crystals (whose spectra we took from memory), and no efficiency was set against a measured one."}, "notes": ["Strongest means of largest area. Widths aren't calculated, and a narrow line may stand taller.", "Only a few kinds of bond are examined in naming a mode's motion, so it may also stretch others.", "The remaining notes are on the crystal's structure and ground state.", "The gap in r²SCAN is typically 20 to 30% too narrow, by our tests."], "caution": "Some of these results are doubtful; see the notes after them.", "structure": {"cell": {"a": 4.883, "b": 21.936, "c": 8.404}, "sites": [["Sr", "4g", 0.0392, 0.1545, 0], ["Sr", "4g", 0.3818, 0.6386, 0], ["Al", "2a", 0, 0, 0], ["Al", "2c", 0, 0.5, 0], ["Al", "4e", 0, 0, 0.3331], ["Al", "8h", 0.0085, 0.4256, 0.321], ["Al", "8h", 0.1191, 0.286, 0.2054], ["O", "4g", 0.062, 0.2966, 0], ["O", "4g", 0.3294, 0.4551, 0], ["O", "4g", 0.3267, 0.0558, 0], ["O", "8h", 0.0033, 0.6537, 0.3187], ["O", "8h", 0.0246, 0.7843, 0.2629], ["O", "8h", 0.1504, 0.9513, 0.163], ["O", "8h", 0.1773, 0.5482, 0.1583]], "relaxed_in": "r²SCAN", "starting_structure": "a measured one from the Crystallography Open Database"}, "values": {"lines_allowed_by_symmetry": 108, "strongest_line_cm-1": 340, "strongest_line_percent_of_area": 11, "strongest_line_efficiency_1e-9_per_cm_per_sr": 6.4, "total_efficiency_1e-9_per_cm_per_sr": 58, "lines": [{"frequency_cm-1": 51, "symmetry": "B2g", "area_percent_of_strongest": 10, "kinetic_energy_and_motion": "Sr 73%, O 15%"}, {"frequency_cm-1": 53, "symmetry": "B3g", "area_percent_of_strongest": "<1", "kinetic_energy_and_motion": "Sr 58%, O 35%"}, {"frequency_cm-1": 72, "symmetry": "Ag", "area_percent_of_strongest": 13, "kinetic_energy_and_motion": "Sr 61%, O 21%, Al 18%"}, {"frequency_cm-1": 84, "symmetry": "B1g", "area_percent_of_strongest": 3, "kinetic_energy_and_motion": "Sr 88%"}, {"frequency_cm-1": 91, "symmetry": "Ag", "area_percent_of_strongest": 3, "kinetic_energy_and_motion": "Sr 84%"}, {"frequency_cm-1": 93, "symmetry": "B2g", "area_percent_of_strongest": "<1", "kinetic_energy_and_motion": "Sr 48%, O 36%, Al 16%"}, {"frequency_cm-1": 100, "symmetry": "B1g", "area_percent_of_strongest": 3, "kinetic_energy_and_motion": "Sr 82%"}, {"frequency_cm-1": 110, "symmetry": "Ag", "area_percent_of_strongest": 32, "kinetic_energy_and_motion": "O 49%, Sr 44%"}, {"frequency_cm-1": 112, "symmetry": "B3g", "area_percent_of_strongest": 12, "kinetic_energy_and_motion": "Sr 46%, O 38%, Al 16%"}, {"frequency_cm-1": 116, "symmetry": "B1g", "area_percent_of_strongest": "<1", "kinetic_energy_and_motion": "Sr 65%, O 20%"}, {"frequency_cm-1": 125, "symmetry": "B1g", "area_percent_of_strongest": 3, "kinetic_energy_and_motion": "Sr 74%, O 18%"}, {"frequency_cm-1": 133, "symmetry": "Ag", "area_percent_of_strongest": 16, "kinetic_energy_and_motion": "Sr 68%, O 24%"}, {"frequency_cm-1": 133, "symmetry": "B3g", "area_percent_of_strongest": "<1", "kinetic_energy_and_motion": "Sr 59%, O 26%, Al 15%"}, {"frequency_cm-1": 142, "symmetry": "Ag", "area_percent_of_strongest": 41, "kinetic_energy_and_motion": "Sr 58%, O 37%"}, {"frequency_cm-1": 143, "symmetry": "B2g", "area_percent_of_strongest": 6, "kinetic_energy_and_motion": "Sr 56%, O 28%, Al 17%"}, {"frequency_cm-1": 170, "symmetry": "B2g", "area_percent_of_strongest": "<1", "kinetic_energy_and_motion": "O 56%, Al 40%"}, {"frequency_cm-1": 176, "symmetry": "Ag", "area_percent_of_strongest": 1, "kinetic_energy_and_motion": "Sr 64%, O 30%"}, {"frequency_cm-1": 176, "symmetry": "B3g", "area_percent_of_strongest": 4, "kinetic_energy_and_motion": "O 51%, Sr 29%, Al 20%"}, {"frequency_cm-1": 183, "symmetry": "B1g", "area_percent_of_strongest": "<1", "kinetic_energy_and_motion": "Sr 56%, O 39%"}, {"frequency_cm-1": 193, "symmetry": "B2g", "area_percent_of_strongest": 3, "kinetic_energy_and_motion": "O 75%, Al 15%"}, {"frequency_cm-1": 201, "symmetry": "B3g", "area_percent_of_strongest": 15, "kinetic_energy_and_motion": "Al 51%, O 47%"}, {"frequency_cm-1": 209, "symmetry": "B1g", "area_percent_of_strongest": "<1", "kinetic_energy_and_motion": "O 67%, Al 23%"}, {"frequency_cm-1": 225, "symmetry": "B2g", "area_percent_of_strongest": "<1", "kinetic_energy_and_motion": "Al 52%, O 44%"}, {"frequency_cm-1": 230, "symmetry": "Ag", "area_percent_of_strongest": 15, "kinetic_energy_and_motion": "O 70%, Al 24%"}, {"frequency_cm-1": 238, "symmetry": "B1g", "area_percent_of_strongest": 6, "kinetic_energy_and_motion": "O 78%, Al 17%"}, {"frequency_cm-1": 241, "symmetry": "B1g", "area_percent_of_strongest": 7, "kinetic_energy_and_motion": "O 71%, Al 17%"}, {"frequency_cm-1": 247, "symmetry": "Ag", "area_percent_of_strongest": 6, "kinetic_energy_and_motion": "O 81%"}, {"frequency_cm-1": 252, "symmetry": "B2g", "area_percent_of_strongest": 1, "kinetic_energy_and_motion": "O 63%, Al 36%"}, {"frequency_cm-1": 264, "symmetry": "B3g", "area_percent_of_strongest": 4, "kinetic_energy_and_motion": "Al 55%, O 45%"}, {"frequency_cm-1": 271, "symmetry": "B3g", "area_percent_of_strongest": 2, "kinetic_energy_and_motion": "O 51%, Al 48%"}, {"frequency_cm-1": 273, "symmetry": "B1g", "area_percent_of_strongest": 4, "kinetic_energy_and_motion": "O 81%, Al 17%"}, {"frequency_cm-1": 275, "symmetry": "B2g", "area_percent_of_strongest": "<1", "kinetic_energy_and_motion": "O 57%, Al 42%"}, {"frequency_cm-1": 278, "symmetry": "Ag", "area_percent_of_strongest": 55, "kinetic_energy_and_motion": "O 60%, Al 39%"}, {"frequency_cm-1": 285, "symmetry": "B3g", "area_percent_of_strongest": 3, "kinetic_energy_and_motion": "O 62%, Al 35%"}, {"frequency_cm-1": 297, "symmetry": "B1g", "area_percent_of_strongest": "<1", "kinetic_energy_and_motion": "O 75%, Al 24%"}, {"frequency_cm-1": 298, "symmetry": "B3g", "area_percent_of_strongest": 28, "kinetic_energy_and_motion": "O 72%, Al 28%"}, {"frequency_cm-1": 310, "symmetry": "B3g", "area_percent_of_strongest": 5, "kinetic_energy_and_motion": "O 67%, Al 33%"}, {"frequency_cm-1": 321, "symmetry": "B2g", "area_percent_of_strongest": 5, "kinetic_energy_and_motion": "O 60%, Al 39%"}, {"frequency_cm-1": 323, "symmetry": "Ag", "area_percent_of_strongest": 6, "kinetic_energy_and_motion": "O 82%, Al 17%"}, {"frequency_cm-1": 340, "symmetry": "Ag", "area_percent_of_strongest": 100, "kinetic_energy_and_motion": "O 77%, Al 23%"}, {"frequency_cm-1": 365, "symmetry": "B2g", "area_percent_of_strongest": 3, "kinetic_energy_and_motion": "O 62%, Al 38%"}, {"frequency_cm-1": 370, "symmetry": "B1g", "area_percent_of_strongest": 5, "kinetic_energy_and_motion": "O 67%, Al 33%"}, {"frequency_cm-1": 371, "symmetry": "B2g", "area_percent_of_strongest": 5, "kinetic_energy_and_motion": "O 94%; stretches Al–O"}, {"frequency_cm-1": 372, "symmetry": "B3g", "area_percent_of_strongest": 34, "kinetic_energy_and_motion": "O 96%; stretches Al–O"}, {"frequency_cm-1": 380, "symmetry": "B1g", "area_percent_of_strongest": 2, "kinetic_energy_and_motion": "O 68%, Al 32%"}, {"frequency_cm-1": 385, "symmetry": "Ag", "area_percent_of_strongest": 10, "kinetic_energy_and_motion": "O 72%, Al 28%"}, {"frequency_cm-1": 387, "symmetry": "B2g", "area_percent_of_strongest": "<1", "kinetic_energy_and_motion": "O 70%, Al 30%"}, {"frequency_cm-1": 387, "symmetry": "Ag", "area_percent_of_strongest": 13, "kinetic_energy_and_motion": "O 80%, Al 19%"}, {"frequency_cm-1": 389, "symmetry": "B3g", "area_percent_of_strongest": "<1", "kinetic_energy_and_motion": "O 68%, Al 32%"}, {"frequency_cm-1": 393, "symmetry": "B1g", "area_percent_of_strongest": "<1", "kinetic_energy_and_motion": "O 84%, Al 16%"}, {"frequency_cm-1": 397, "symmetry": "B3g", "area_percent_of_strongest": 2, "kinetic_energy_and_motion": "Al 60%, O 40%"}, {"frequency_cm-1": 422, "symmetry": "Ag", "area_percent_of_strongest": 9, "kinetic_energy_and_motion": "O 83%, Al 16%"}, {"frequency_cm-1": 426, "symmetry": "B1g", "area_percent_of_strongest": 7, "kinetic_energy_and_motion": "O 88%"}, {"frequency_cm-1": 430, "symmetry": "B2g", "area_percent_of_strongest": 3, "kinetic_energy_and_motion": "Al 51%, O 49%"}, {"frequency_cm-1": 433, "symmetry": "B2g", "area_percent_of_strongest": 5, "kinetic_energy_and_motion": "Al 57%, O 43%"}, {"frequency_cm-1": 435, "symmetry": "B3g", "area_percent_of_strongest": "<1", "kinetic_energy_and_motion": "Al 56%, O 43%"}, {"frequency_cm-1": 444, "symmetry": "Ag", "area_percent_of_strongest": 23, "kinetic_energy_and_motion": "O 67%, Al 32%"}, {"frequency_cm-1": 446, "symmetry": "B1g", "area_percent_of_strongest": 10, "kinetic_energy_and_motion": "O 72%, Al 28%"}, {"frequency_cm-1": 465, "symmetry": "Ag", "area_percent_of_strongest": 74, "kinetic_energy_and_motion": "O 79%, Al 20%"}, {"frequency_cm-1": 465, "symmetry": "Ag", "area_percent_of_strongest": 3, "kinetic_energy_and_motion": "O 66%, Al 34%"}, {"frequency_cm-1": 471, "symmetry": "B1g", "area_percent_of_strongest": 2, "kinetic_energy_and_motion": "O 76%, Al 24%"}, {"frequency_cm-1": 478, "symmetry": "B3g", "area_percent_of_strongest": "<1", "kinetic_energy_and_motion": "O 77%, Al 23%"}, {"frequency_cm-1": 478, "symmetry": "B2g", "area_percent_of_strongest": "<1", "kinetic_energy_and_motion": "O 76%, Al 24%"}, {"frequency_cm-1": 490, "symmetry": "Ag", "area_percent_of_strongest": 15, "kinetic_energy_and_motion": "O 68%, Al 32%"}, {"frequency_cm-1": 490, "symmetry": "B1g", "area_percent_of_strongest": 8, "kinetic_energy_and_motion": "O 70%, Al 30%"}, {"frequency_cm-1": 492, "symmetry": "B2g", "area_percent_of_strongest": 3, "kinetic_energy_and_motion": "Al 57%, O 43%; stretches Al–O"}, {"frequency_cm-1": 492, "symmetry": "B3g", "area_percent_of_strongest": 2, "kinetic_energy_and_motion": "Al 61%, O 39%; stretches Al–O"}, {"frequency_cm-1": 500, "symmetry": "B3g", "area_percent_of_strongest": "<1", "kinetic_energy_and_motion": "O 71%, Al 29%"}, {"frequency_cm-1": 510, "symmetry": "B1g", "area_percent_of_strongest": "<1", "kinetic_energy_and_motion": "Al 50%, O 50%"}, {"frequency_cm-1": 511, "symmetry": "Ag", "area_percent_of_strongest": 8, "kinetic_energy_and_motion": "O 54%, Al 46%"}, {"frequency_cm-1": 535, "symmetry": "B2g", "area_percent_of_strongest": "<1", "kinetic_energy_and_motion": "O 76%, Al 24%; stretches Al–O"}, {"frequency_cm-1": 538, "symmetry": "B1g", "area_percent_of_strongest": "<1", "kinetic_energy_and_motion": "Al 54%, O 46%"}, {"frequency_cm-1": 548, "symmetry": "B3g", "area_percent_of_strongest": 3, "kinetic_energy_and_motion": "O 80%, Al 20%; stretches Al–O"}, {"frequency_cm-1": 573, "symmetry": "Ag", "area_percent_of_strongest": 22, "kinetic_energy_and_motion": "O 94%"}, {"frequency_cm-1": 575, "symmetry": "B1g", "area_percent_of_strongest": "<1", "kinetic_energy_and_motion": "O 95%"}, {"frequency_cm-1": 580, "symmetry": "B2g", "area_percent_of_strongest": "<1", "kinetic_energy_and_motion": "Al 52%, O 48%"}, {"frequency_cm-1": 587, "symmetry": "Ag", "area_percent_of_strongest": 83, "kinetic_energy_and_motion": "O 58%, Al 42%; stretches Al–O"}, {"frequency_cm-1": 590, "symmetry": "B1g", "area_percent_of_strongest": 3, "kinetic_energy_and_motion": "O 64%, Al 36%; stretches Al–O"}, {"frequency_cm-1": 597, "symmetry": "B3g", "area_percent_of_strongest": "<1", "kinetic_energy_and_motion": "Al 60%, O 40%; stretches Al–O"}, {"frequency_cm-1": 605, "symmetry": "Ag", "area_percent_of_strongest": 7, "kinetic_energy_and_motion": "Al 65%, O 35%; stretches Al–O"}, {"frequency_cm-1": 617, "symmetry": "Ag", "area_percent_of_strongest": 1, "kinetic_energy_and_motion": "O 86%; stretches Al–O"}, {"frequency_cm-1": 623, "symmetry": "B1g", "area_percent_of_strongest": "<1", "kinetic_energy_and_motion": "O 96%; stretches Al–O"}, {"frequency_cm-1": 640, "symmetry": "Ag", "area_percent_of_strongest": 9, "kinetic_energy_and_motion": "O 66%, Al 34%; stretches Al–O"}, {"frequency_cm-1": 657, "symmetry": "B1g", "area_percent_of_strongest": "<1", "kinetic_energy_and_motion": "O 63%, Al 37%; stretches Al–O"}, {"frequency_cm-1": 668, "symmetry": "Ag", "area_percent_of_strongest": 9, "kinetic_energy_and_motion": "O 51%, Al 49%; stretches Al–O"}, {"frequency_cm-1": 669, "symmetry": "B1g", "area_percent_of_strongest": "<1", "kinetic_energy_and_motion": "Al 56%, O 44%; stretches Al–O"}, {"frequency_cm-1": 669, "symmetry": "B2g", "area_percent_of_strongest": "<1", "kinetic_energy_and_motion": "Al 55%, O 45%; stretches Al–O"}, {"frequency_cm-1": 706, "symmetry": "B1g", "area_percent_of_strongest": "<1", "kinetic_energy_and_motion": "O 52%, Al 47%; stretches Al–O"}, {"frequency_cm-1": 722, "symmetry": "B2g", "area_percent_of_strongest": "<1", "kinetic_energy_and_motion": "O 75%, Al 25%; stretches Al–O"}, {"frequency_cm-1": 723, "symmetry": "B3g", "area_percent_of_strongest": "<1", "kinetic_energy_and_motion": "O 73%, Al 27%; stretches Al–O"}, {"frequency_cm-1": 736, "symmetry": "B2g", "area_percent_of_strongest": 8, "kinetic_energy_and_motion": "O 76%, Al 24%; stretches Al–O"}, {"frequency_cm-1": 737, "symmetry": "B3g", "area_percent_of_strongest": 2, "kinetic_energy_and_motion": "O 76%, Al 24%; stretches Al–O"}, {"frequency_cm-1": 786, "symmetry": "B2g", "area_percent_of_strongest": 2, "kinetic_energy_and_motion": "O 75%, Al 25%; stretches Al–O"}, {"frequency_cm-1": 787, "symmetry": "B3g", "area_percent_of_strongest": 3, "kinetic_energy_and_motion": "O 72%, Al 28%; stretches Al–O"}, {"frequency_cm-1": 789, "symmetry": "Ag", "area_percent_of_strongest": 20, "kinetic_energy_and_motion": "O 73%, Al 27%; stretches Al–O"}, {"frequency_cm-1": 800, "symmetry": "B3g", "area_percent_of_strongest": "<1", "kinetic_energy_and_motion": "O 74%, Al 26%; stretches Al–O"}, {"frequency_cm-1": 802, "symmetry": "B2g", "area_percent_of_strongest": 3, "kinetic_energy_and_motion": "O 73%, Al 27%; stretches Al–O"}, {"frequency_cm-1": 811, "symmetry": "B1g", "area_percent_of_strongest": "<1", "kinetic_energy_and_motion": "O 84%, Al 16%; stretches Al–O"}, {"frequency_cm-1": 812, "symmetry": "Ag", "area_percent_of_strongest": 28, "kinetic_energy_and_motion": "O 84%, Al 16%; stretches Al–O"}, {"frequency_cm-1": 849, "symmetry": "B1g", "area_percent_of_strongest": 2, "kinetic_energy_and_motion": "O 72%, Al 28%; stretches Al–O"}, {"frequency_cm-1": 859, "symmetry": "B2g", "area_percent_of_strongest": "<1", "kinetic_energy_and_motion": "O 84%, Al 16%; stretches Al–O"}, {"frequency_cm-1": 873, "symmetry": "B3g", "area_percent_of_strongest": 6, "kinetic_energy_and_motion": "O 77%, Al 23%; stretches Al–O"}, {"frequency_cm-1": 889, "symmetry": "B2g", "area_percent_of_strongest": "<1", "kinetic_energy_and_motion": "O 79%, Al 21%; stretches Al–O"}, {"frequency_cm-1": 891, "symmetry": "Ag", "area_percent_of_strongest": 20, "kinetic_energy_and_motion": "O 69%, Al 31%; stretches Al–O"}, {"frequency_cm-1": 892, "symmetry": "B1g", "area_percent_of_strongest": "<1", "kinetic_energy_and_motion": "O 69%, Al 31%; stretches Al–O"}, {"frequency_cm-1": 919, "symmetry": "B3g", "area_percent_of_strongest": "<1", "kinetic_energy_and_motion": "O 81%, Al 19%; stretches Al–O"}, {"frequency_cm-1": 952, "symmetry": "Ag", "area_percent_of_strongest": 4, "kinetic_energy_and_motion": "O 74%, Al 25%; stretches Al–O"}, {"frequency_cm-1": 966, "symmetry": "B1g", "area_percent_of_strongest": 3, "kinetic_energy_and_motion": "O 71%, Al 29%; stretches Al–O"}], "optical_modes_by_where_symmetry_allows_them": {"Raman": "29Ag + 29B1g + 25B2g + 25B3g", "infrared": "25B1u + 33B2u + 33B3u", "neither Raman nor infrared": "26Au"}, "mean_electronic_permittivity": 2.89}, "ground_state": {"method": "r²SCAN", "program": "dft", "energy_above_hull_meV_per_atom": 0, "magnetic_order": "none"}, "notes_on_the_results": {"notes": ["The line at 587 cm⁻¹ is 83% as strong as the strongest, so a small error could make them change places.", "In the vibration at 340 cm⁻¹, with the largest move of an atom taken as 0.1 Å, the first-order changes of length include −0.03 to +0.08 Å for Al–O (1.74 to 2.01 Å long, and changing most at 2.01) and −0.06 to +0.09 Å for Sr–O (2.49 to 2.85 Å long, and changing most at 2.70).", "For the three strongest lines, the sites with at least 15% of the kinetic energy are: O4 (25%), O5 (23%) and O3 (17%) in the Ag line at 340 cm⁻¹; O3 (31%), Al4 (16%) and Al3 (15%) in the Ag line at 587 cm⁻¹; O5 (38%) in the Ag line at 465 cm⁻¹. An element's sites are numbered in the structure's order.", "A separate calculation of its harmonic spectrum, by frozen waves, found no imaginary mode at its own wavevectors."]}, "run_times": {"this_property": ["r²SCAN DFPT Γ-point phonons, permittivity and Born charges with their ground state (76 atoms, 12 k-points, further k-points of its own for the field's response): 8.7 min on 16 vCPUs (AMD EPYC).", "r²SCAN DFPT Raman tensors and χ⁽²⁾ with their ground state (76 atoms, 8 k-points, 15-point k-mesh for the density and further k-points of its own for the field's response): 6.5 min on 16 vCPUs (AMD EPYC).", "Together these used 4.1 vCPU-hours."]}}